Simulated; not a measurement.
{"material": "amorphous Ge₁₃S₄₉Se₂₇Te₁₁", "family": "selector and phase-change alloys", "design": {"base": "S", "second": "Ge", "second_percent": 13, "third": "Se", "third_percent": 27, "fourth": "Te", "fourth_percent": 11}, "nominal_atomic_percent": {"Ge": 13.0, "S": 49.0, "Se": 27.0, "Te": 11.0}, "method": "One cell of this glass, which learned potentials quenched from the melt and DFT then relaxed. One cell's values scatter about the glass's. The melts were cooled under a load, which was chosen to bring six trial glasses near their measured densities. So fast a quench leaves more disorder than a real glass has, and the composition may really crystallise or unmix. VASP then calculated the cells in r²SCAN+rVV10 at one k-point, without spin. A cell counts as relaxed if no force is over 0.15 eV/Å. A learned potential proposes how the ions follow a strain or a field, and directions in which it slides are pinned. That can leave one cell's modulus a fifth too high. The moduli are Voigt's averages, an upper bound. Neighbours are counted within 0.4 Å of the sum of their covalent radii but not across four-membered rings, and their means are over the atoms. The mean bond length averages each kind of bond's median. The formation energy is from the elements' crystals and molecules, whose runs had their own cutoff and k-meshes, with no correction. The electrons' responses are plain r²SCAN's. The spectrum is of independent electrons on a finer mesh, with the empty bands raised by HSE06's shift. Tauc's line is fitted where α is 100,000 to 400,000 per cm. The index is at 1550 nm, from that spectrum alone. The index leaves out the defects' absorption, below the Tauc gap or under 0.25 eV in r²SCAN. A nearly gapless cell's index can be a fifth from the others'.", "check_against_measurements": {"summary": "Against measurements on chalcogenide films and glasses, this method's mean error, and its root-mean-square error in a change, were: density 3% low and 4% (32 cases, and 1 with no value); Young's modulus 14% low and 20% (32 cases); index 7% high and 11% (18 cases); dielectric constant κ 4% high and 24% (8 cases, and 2 with no value); Tauc gap 22% low and 29% (27 cases). Over amorphous materials of all sorts, they were 1% high and 2% for 50 bond lengths, and 1% high and 13% for 53 coordination numbers. Between like materials the Tauc gap did no better than predicting no change. There were too few cases to judge dielectric constant κ. No formation energy or thermal conductivity was compared.", "properties": {"density": {"bar": "met", "least_change_taken_as_resolved": "10%"}, "Young's modulus": {"bar": "missed, with an error in a change of 20%, against a bar of 13% and 44% for predicting no change", "least_change_taken_as_resolved": "22%"}, "refractive index": {"bar": "missed, with an error in a change of 11%, against a bar of 3.5% and 22% for predicting no change", "least_change_taken_as_resolved": "13%"}, "mean bond length": {"bar": "missed, with an error in a change of 2.7% among films, against a bar of 2% and 22% for predicting no change", "least_change_taken_as_resolved": "4%"}, "mean coordination number": {"bar": "missed, with an error in a change of 13% (15% among films), against a bar of 10% and 69% for predicting no change", "least_change_taken_as_resolved": "17%"}}, "failed": {"Tauc gap, between like materials": "an error in a change of 29%, against a bar of 9% and 24% for predicting no change"}}, "atoms_in_the_cell": {"Ge": 13, "S": 49, "Se": 27, "Te": 11}, "density_g_per_cm3": 3.379, "youngs_modulus_gpa": 13.583, "mean_coordination": 2.34, "mean_bond_length_angstrom": 2.303, "formation_energy_ev_per_atom": -0.024, "bulk_modulus_gpa": 9.306, "shear_modulus_gpa": 5.404, "failures": [], "structure_from_the_learned_potential": {"cubic_cell_side_angstrom": 14.377, "positions_angstrom": {"Ge": [[12.351, 0.846, 13.691], [5.752, 11.554, 2.925], [5.394, 9.094, 12.832], [4.047, 7.421, 10.62], [6.686, 13.621, 12.352], [3.961, 12.108, 14.197], [8.83, 3.038, 3.022], [11.492, 3.545, 0.975], [10.088, 12.872, 12.824], [8.254, 4.427, 14.302], [7.657, 2.385, 6.164], [8.767, 9.988, 2.785], [3.433, 0.312, 12.198]], "S": [[12.299, 8.381, 6.57], [14.332, 11.743, 9.177], [10.621, 4.378, 2.838], [5.121, 12.066, 12.27], [11.051, 3.421, 9.009], [13.209, 13.193, 14.074], [8.164, 10.661, 6.736], [7.59, 13.327, 10.3], [3.319, 13.797, 10.141], [11.421, 12.285, 0.172], [1.744, 2.827, 3.526], [11.276, 1.351, 1.198], [6.312, 11.169, 7.368], [10.37, 4.345, 13.571], [5.474, 1.079, 12.766], [4.488, 12.033, 4.716], [4.851, 10.509, 6.044], [2.301, 13.557, 13.739], [8.051, 11.363, 10.715], [4.464, 9.54, 10.657], [1.484, 13.618, 3.47], [5.653, 9.345, 2.391], [7.169, 8.647, 3.621], [1.367, 13.615, 5.501], [12.97, 3.715, 9.461], [11.966, 6.919, 10.169], [1.891, 6.953, 10.176], [7.823, 6.282, 1.068], [4.592, 6.803, 12.671], [8.843, 9.717, 0.538], [10.678, 7.461, 2.96], [5.056, 13.117, 1.49], [2.662, 2.653, 0.182], [13.743, 2.391, 13.175], [8.179, 13.219, 13.942], [12.936, 7.074, 13.592], [8.956, 8.05, 12.251], [12.579, 9.094, 13.513], [1.068, 9.26, 7.044], [6.217, 0.694, 6.053], [10.049, 11.342, 11.181], [3.827, 5.615, 5.851], [7.721, 2.634, 1.135], [12.443, 4.782, 6.228], [14.025, 7.754, 7.361], [2.059, 7.974, 3.96], [9.639, 1.398, 5.973], [13.871, 10.362, 10.563], [0.816, 6.373, 3.933]], "Se": [[7.023, 4.42, 12.304], [3.617, 5.885, 1.664], [12.912, 0.863, 7.172], [0.979, 9.682, 4.888], [13.855, 13.79, 10.01], [0.558, 1.135, 2.766], [9.376, 0.86, 3.847], [10.938, 9.565, 3.522], [4.362, 3.772, 0.744], [6.959, 2.047, 9.738], [13.047, 5.293, 11.144], [11.186, 9.571, 8.167], [3.394, 9.894, 0.076], [5.589, 6.126, 9.28], [0.083, 10.083, 14.022], [10.54, 4.826, 7.218], [7.514, 3.683, 8.127], [3.894, 3.41, 6.388], [7.49, 4.155, 4.598], [13.587, 13.337, 6.0], [10.922, 0.47, 11.839], [8.38, 2.599, 11.468], [2.033, 4.91, 9.289], [13.741, 4.164, 0.58], [8.034, 12.152, 3.234], [1.259, 10.03, 11.93], [2.246, 2.443, 12.125]], "Te": [[9.829, 7.518, 0.326], [3.876, 3.701, 10.5], [1.094, 3.206, 5.875], [1.882, 6.688, 0.047], [9.631, 6.404, 10.677], [5.655, 6.796, 6.827], [12.724, 2.593, 5.146], [8.842, 8.666, 8.149], [4.466, 1.584, 4.631], [13.934, 6.746, 1.763], [1.529, 0.642, 9.096]]}}, "structure_relaxed_by_dft": {"cubic_cell_side_angstrom": 14.38, "positions_angstrom": {"Ge": [[12.335, 0.68, 13.655], [5.717, 11.587, 2.892], [5.278, 9.264, 12.792], [3.96, 7.557, 10.58], [6.627, 13.665, 12.328], [3.857, 12.203, 14.239], [8.91, 3.11, 3.025], [11.544, 3.397, 0.906], [10.016, 12.792, 12.739], [8.356, 4.406, 14.294], [7.713, 2.636, 6.184], [8.758, 9.99, 2.8], [3.419, 0.375, 12.199]], "S": [[12.294, 8.369, 6.631], [0.071, 11.634, 9.175], [10.778, 4.34, 2.775], [4.976, 12.179, 12.271], [10.997, 3.286, 8.953], [13.175, 13.002, 13.928], [8.189, 10.604, 6.668], [7.422, 13.348, 10.239], [3.285, 13.916, 10.129], [11.373, 12.145, 0.057], [1.783, 3.023, 3.646], [11.264, 1.201, 1.164], [6.349, 11.16, 7.334], [10.443, 4.231, 13.506], [5.466, 1.152, 12.773], [4.496, 12.052, 4.726], [4.875, 10.514, 6.045], [2.226, 13.697, 13.762], [7.868, 11.371, 10.65], [4.248, 9.705, 10.628], [1.638, 13.807, 3.533], [5.64, 9.396, 2.293], [7.111, 8.662, 3.558], [1.382, 13.604, 5.561], [12.916, 3.537, 9.4], [12.081, 6.775, 10.217], [1.819, 6.925, 10.185], [7.982, 6.231, 1.119], [4.569, 6.941, 12.609], [8.867, 9.686, 0.547], [10.64, 7.485, 3.035], [4.99, 13.206, 1.507], [2.623, 2.764, 0.228], [13.739, 2.257, 13.122], [8.129, 13.156, 13.887], [13.143, 6.742, 13.609], [9.06, 7.986, 12.254], [12.559, 8.688, 13.374], [1.115, 9.066, 7.121], [6.231, 0.981, 6.078], [9.881, 11.335, 11.02], [3.797, 5.757, 5.895], [7.775, 2.641, 1.164], [12.4, 4.74, 6.254], [13.985, 7.628, 7.391], [2.222, 8.017, 3.968], [9.696, 1.601, 6.009], [13.916, 10.257, 10.521], [1.096, 6.325, 3.974]], "Se": [[7.051, 4.413, 12.337], [3.824, 6.026, 1.521], [12.89, 0.778, 7.172], [1.054, 9.6, 5.001], [13.867, 13.681, 9.995], [0.69, 1.288, 2.824], [9.353, 0.939, 3.933], [10.887, 9.585, 3.654], [4.352, 3.677, 0.938], [6.946, 2.111, 9.662], [13.024, 5.035, 11.159], [11.205, 9.542, 8.277], [3.301, 9.991, 0.145], [5.603, 6.326, 9.31], [14.219, 9.974, 14.011], [10.506, 4.803, 7.211], [7.421, 3.89, 8.159], [3.79, 3.599, 6.52], [7.619, 4.361, 4.554], [13.606, 13.299, 5.958], [10.887, 0.383, 11.782], [8.361, 2.591, 11.42], [2.048, 4.897, 9.318], [13.836, 3.886, 0.588], [8.006, 12.185, 3.171], [1.206, 9.997, 12.045], [2.281, 2.564, 12.125]], "Te": [[9.946, 7.544, 0.363], [3.947, 3.803, 10.568], [0.972, 3.279, 5.96], [1.906, 6.571, 0.037], [9.712, 6.374, 10.655], [5.699, 6.885, 6.836], [12.704, 2.512, 5.136], [8.861, 8.682, 8.195], [4.498, 1.934, 4.691], [14.089, 6.524, 1.855], [1.439, 0.661, 9.1]]}}, "run_times": ["melt and quench on a learned NEP in LAMMPS, and an anneal on PET-MAD-S 1.6, 6 runs (100 atoms): 930 to 1,439 s each on 4 vCPUs (AMD EPYC).", "r²SCAN+rVV10 relaxation in VASP, 6 runs (100 atoms): 724 to 2,383 s each on 16 vCPUs (AMD EPYC, Intel Xeon).", "r²SCAN response to a field in VASP, 4 runs (100 atoms): 1,144 to 5,577 s each on 16 vCPUs (AMD EPYC, Intel Xeon).", "r²SCAN+rVV10 force constants in VASP, 4 runs (100 atoms): 406 to 695 s each on 16 vCPUs (AMD EPYC, Intel Xeon).", "r²SCAN+rVV10 elastic constants in VASP, 6 runs (100 atoms): 953 to 1,680 s each on 16 vCPUs (AMD EPYC, Intel Xeon).", "HSE06 levels in VASP, 4 runs (100 atoms): 155 to 316 s each on 16 vCPUs (AMD EPYC, Intel Xeon).", "r²SCAN optical spectrum in VASP, 4 runs (100 atoms): 474 to 892 s each on 16 vCPUs (AMD EPYC, Intel Xeon)."]}